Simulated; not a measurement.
{"formula": "MgInAlTe4", "space_group": "I-4", "property": "infrared spectrum", "method": {"name": "r²SCAN+rVV10, from the harmonic vibrations at Γ and the Born charges, with the response to a field in r²SCAN", "program": "dft", "known_error": "In our tests of r²SCAN on 200 measured infrared and Raman lines of 41 crystals, half of the frequencies were within 1.6% and nine in ten within 7%, soft ones worst, but no intensity was compared with a measurement."}, "notes": ["By symmetry, the optical modes are 3A, seen in Raman spectra alone; and 5B + 5E, seen in both Raman and infrared spectra.", "Only a few kinds of bond are examined in naming a mode's motion, so it may also stretch others.", "The lines are at their harmonic, transverse frequencies. Stability away from Γ wasn't calculated. Intensities are areas, averaged over directions and for a mole of the formula as it's written. A relative one has the largest as 100, and is null where symmetry forbids the line. Brackets give the direction of the field that is absorbed. Only the main shares of the kinetic energy are given.", "The values leave out spin–orbit coupling.", "The remaining notes are on the crystal's structure and ground state.", "The gap in r²SCAN+rVV10 is typically 20 to 30% too narrow, by our tests.", "With spin–orbit coupling a gap in r²SCAN+rVV10 is usually too narrow, so it needn't be nearer the real one than the gap without."], "values": {"infrared_active_lines": 10, "strongest_line_cm-1": 239, "its_intensity_km_per_mol": 519, "total_intensity_km_per_mol": 1643, "highest_polar_longitudinal_frequency_cm-1": 341, "lines": [{"frequency_cm-1": 56, "symmetry": "E (⊥ c)", "relative_intensity": 0, "raman_active": true, "kinetic_energy": "Te 77%"}, {"frequency_cm-1": 76, "symmetry": "E (⊥ c)", "relative_intensity": 0, "raman_active": true, "kinetic_energy": "Te 81%"}, {"frequency_cm-1": 76, "symmetry": "B (∥ c)", "relative_intensity": 5, "raman_active": true, "kinetic_energy": "Te 66%, In 31%"}, {"frequency_cm-1": 85, "symmetry": "B (∥ c)", "relative_intensity": 1, "raman_active": true, "kinetic_energy": "Te 78%"}, {"frequency_cm-1": 96, "symmetry": "A", "relative_intensity": null, "raman_active": true, "kinetic_energy": "Te 100%"}, {"frequency_cm-1": 125, "symmetry": "A", "relative_intensity": null, "raman_active": true, "kinetic_energy": "Te 100%"}, {"frequency_cm-1": 140, "symmetry": "A", "relative_intensity": null, "raman_active": true, "kinetic_energy": "Te 100%"}, {"frequency_cm-1": 156, "symmetry": "B (∥ c)", "relative_intensity": 21, "raman_active": true, "kinetic_energy": "Te 55%, In 45%"}, {"frequency_cm-1": 169, "symmetry": "E (⊥ c)", "relative_intensity": 34, "raman_active": true, "kinetic_energy": "In 56%, Te 44%"}, {"frequency_cm-1": 239, "symmetry": "E (⊥ c)", "relative_intensity": 100, "raman_active": true, "kinetic_energy": "Mg 86%", "motion": "stretches Mg–Te"}, {"frequency_cm-1": 244, "symmetry": "B (∥ c)", "relative_intensity": 9, "raman_active": true, "kinetic_energy": "Mg 78%, Te 18%", "motion": "stretches Mg–Te"}, {"frequency_cm-1": 298, "symmetry": "E (⊥ c)", "relative_intensity": 77, "raman_active": true, "kinetic_energy": "Al 87%", "motion": "stretches Al–Te"}, {"frequency_cm-1": 323, "symmetry": "B (∥ c)", "relative_intensity": 69, "raman_active": true, "kinetic_energy": "Al 84%", "motion": "stretches Al–Te"}]}, "structure": {"cell": {"a": 6.198, "c": 12.212}, "sites": [["Mg", "2a", 0, 0, 0], ["In", "2c", 0, 0.5, 0.25], ["Al", "2b", 0, 0, 0.5], ["Te", "8g", 0.2144, 0.2608, 0.6303]], "relaxed_in": "r²SCAN+rVV10", "starting_structure": "a calculated one, made by putting other elements into a structure from the Materials Project or the Crystallography Open Database and relaxing it with the learned potential PET-OMat"}, "ground_state": {"method": "r²SCAN+rVV10", "program": "dft", "energy_above_hull_meV_per_atom": 0, "magnetic_order": "none"}, "notes_on_the_results": {"notes": ["The Born charges, as means over directions and each element's atoms, are 1.98 for Mg, 2.68 for In, 2.37 for Al and −1.76 for Te. A line's dipole needn't follow from the mean Born charges, since their principal values run from −2.31 to −1.04 for Te."]}, "run_times": {"this_property": ["r²SCAN+rVV10 finite-difference Γ-point phonons with their ground state (7 atoms, 75 k-points): 65 s on 16 vCPUs (Intel Xeon).", "r²SCAN DFPT permittivity and Born charges with their ground state (7 atoms, 75 k-points, 7×7×7 k-mesh for the density and further k-points of its own for the field's response): 62 s on 16 vCPUs (AMD EPYC).", "Together these used 34 vCPU-minutes."]}}